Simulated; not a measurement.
{"formula": "CuAuSi2", "space_group": "P2/m", "property": "plasma frequency and Fermi velocity", "method": {"name": "r²SCAN", "program": "The DFT code and BoltzTraP2 26.3.1", "known_error": "In our tests on 28 metals, its plasma frequencies missed the measured ones by 13% in the median and were mostly too high, most of all in the magnets Fe and FeSn, at 1.7 and 2.6 times the measured."}, "notes": ["BoltzTraP2 interpolated the bands from 816 irreducible k-points. The sums over the Fermi surface are at 300 K, without spin–orbit coupling. The plasma frequency is Drude's, unscreened. All electrons are taken to have one mean free path λ, which isn't calculated. Correlations that make electrons heavier are left out."], "structure": {"cell": {"a": 3.913, "b": 4.099, "c": 4.448, "beta": 105.36}, "sites": [["Cu", "1a", 0, 0, 0], ["Au", "1g", 0.5, 0, 0.5], ["Si", "2n", 0.313, 0.5, 0.1676]], "relaxed_in": "r²SCAN", "starting_structure": "a calculated one from the Alexandria database"}, "values": {"plasma_frequency_eV": 4.59, "rms_fermi_velocity_1e5_m_per_s": 10.2, "resistivity_times_mean_free_path_1e-16_ohm_m2": 24.7, "lowest_plasma_frequency_eV": 3.72, "highest_plasma_frequency_eV": 5.34, "resistivity_times_mean_free_path_along_best_axis_1e-16_ohm_m2": 20.2, "resistivity_times_mean_free_path_along_worst_axis_1e-16_ohm_m2": 34.1}, "ground_state": {"method": "r²SCAN", "program": "dft", "energy_above_hull_meV_per_atom": 48, "magnetic_order": "none"}, "notes_on_the_results": {"notes": ["The plasma frequency is 5.34 eV along b, 4.57 at 12° from the normal to the ab plane and 3.72 at 12° from a, with a root mean square of 4.59. On their own k-mesh, these sums have 0.13 states per eV and atom at the Fermi level.", "The resistivity times λ is 20.2 × 10⁻¹⁶ Ω m² along b, 23.5 at 15° from the normal to the ab plane and 34.1 at 15° from a, with a harmonic mean of 24.7."]}, "run_times": {"this_property": ["r²SCAN single point with band energies, 2 runs (4 atoms, 630 k-points): 11 s (bands at 320 k-points) and 12 s (bands at 288 k-points) on 4 vCPUs (AMD EPYC).", "r²SCAN single point with band energies (4 atoms, 630 k-points, bands at 816 k-points): 7 s on 16 vCPUs (AMD EPYC).", "BoltzTraP2, band interpolation and Boltzmann transport, 2 runs (4 atoms, 3 bands): 7 s (288 irreducible k-points) and 11 s (816 irreducible k-points) on 4 vCPUs (AMD EPYC).", "Together these used 4.6 vCPU-minutes."]}}